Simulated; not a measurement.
{"formula": "CaMg4Ag2", "space_group": "Cmmm", "property": "optical response and colour of a metal", "method": {"name": "r²SCAN", "program": "dft", "known_error": "In our tests on 21 metals, its reflectance near 633 nm missed the measured one by 4 percentage points in the median, but by 19 to 28 in copper, TiN and AuAl₂, and in an earlier test by 38 in VN."}, "notes": ["The spectrum is that of independent particles, without local fields or spin–orbit coupling. The free electrons' damping isn't calculated, but taken as 0.1 eV. The transitions between bands are smeared by 0.1 eV, and their lifetimes, which would smooth peaks and dips, are left out.", "A reflectance is a flat surface's at normal incidence, and the colour is that of its mirror reflection in daylight. They and ε are means over polarisations. The film is free-standing and has that mean ε, and the sunlight is AM1.5G. The sphere is far smaller than the wavelength, and a value for a range is a mean over photon energy.", "r²SCAN puts the filled d bands of Ag too high, so any transitions from them begin too low, in a true metal by some tenths of an eV.", "The lowest plasmon is taken as the first energy at which ε₁ rises through zero with an ε₂ under 2, or under 5 if that zero is sharp. The strongest peak of energy loss can lie far higher. Over 8 eV ε₁ often grazes zero, so the plasmon can be many eV wide, and another zero could have counted. Its energy hasn't been tested against measurement."], "values": {"unscreened_plasma_energy_of_free_electrons_eV": 6.69, "least_unscreened_plasma_energy_over_polarisations_eV": 6.25, "polarisation_of_plasmon_and_onset": "none, as they are those of the mean ε", "lowest_plasmon_eV": 9.36, "interband_onset_eV": null, "reflectance_percent": {"450 nm": 75, "550 nm": 81, "633 nm": 82, "650 nm": 83}, "permittivity_at_633_nm": {"ε1": -17, "ε2": 8.2}, "interband_ε2": {"0.5 eV": 102, "0.75 eV": 45, "1 eV": 24, "1.25 eV": 16, "1.5 eV": 11, "2 eV": 7.8, "3 eV": 4.3, "5 eV": 1.7}, "plasmonic_quality_−ε1/ε2_at_633_nm": 2.0, "colour_CIELAB": {"L*": 92, "a*": 0, "b*": 4, "C*": 4}, "sunlight_absorbed_by_an_opaque_piece_percent": 15, "daylight_through_a_10_nm_film_percent": 37, "width_of_hyperbolic_range_eV": 0.0, "absorption_of_a_small_sphere_in_water_um2_per_um3": {"400 to 700 nm": 18, "700 to 1350 nm": 1.6}, "mean_interband_ε2_from_800_to_2500_nm": 33}, "structure": {"cell": {"a": 4.351, "b": 16.89, "c": 4.407}, "sites": [["Ca", "2a", 0, 0, 0], ["Mg", "4i", 0, 0.3205, 0], ["Mg", "4j", 0, 0.1808, 0.5], ["Ag", "4j", 0, 0.4202, 0.5]], "relaxed_in": "r²SCAN", "starting_structure": "a calculated one from the Alexandria database"}, "ground_state": {"method": "r²SCAN", "program": "dft", "energy_above_hull_meV_per_atom": 53, "magnetic_order": "none"}, "notes_on_the_results": {"notes": ["The free electrons' plasma energy is 6.69 eV (6.9 along a, 6.3 along b and 6.9 along c). With the transitions between bands, the lowest plasmon lies at 9.36 eV, where the mean ε₁ rises through zero and ε₂, with the free electrons' part, is 0.51.", "Up to 8 eV, the mean ε₂ of the transitions between bands has a local peak of 1.8 at 5.4 eV. It is already over 1 at 0.3 eV, the lowest energy that is looked at, so no onset is given. A clear window, in which it stays under 1 just above the plasmon, is looked for only where the plasmon lies under 5 eV.", "At 633 nm, depending on the polarisation, it reflects 81% along a, 81% along b and 85% along c, a contrast of 4 points.", "Between 0.5 and 5 eV, a small sphere of it in water absorbs with its most prominent peak at 4.23 eV, where its cross-section for each volume is 300 μm² per μm³ and ε is −3.1 + 1.4i for the polarisation that absorbs most. The sphere's plasmon needs ε₁ near −3.5 and a small ε₂.", "The remaining notes are on the crystal's structure and ground state.", "Another structure of this formula, one from Alexandria in space group P4_2/mnm, lies 42 meV per atom below the crystal."]}, "run_times": {"this_property": ["r²SCAN single point with independent-particle optics (7 atoms, 384 k-points, 192-point k-mesh for the optics, 98 bands, k·p interpolation between the k-points): 57 s on 4 vCPUs (Intel Xeon)."]}}